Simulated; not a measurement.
{"formula": "Rb2AgNbO4", "space_group": "I-4", "property": "spin–orbit splittings at the band edges", "method": {"name": "r²SCAN with spin–orbit coupling", "program": "dft", "known_error": "In our tests on 11 semiconductors with no atom heavier than tellurium, r²SCAN's split-off energies were typically 5% under the measured ones (in Carrier and Wei, arXiv:cond-mat/0403409), while its gaps are usually too narrow, and its spin splittings have had only one test against measurement (Sakano et al., arXiv:1205.3005)."}, "notes": ["The bands, and so the gap, were made self-consistent with spin–orbit coupling, with no atom moved.", "Coordinates of k are in the reciprocal axes of the conventional cell.", "The remaining notes are on the crystal's structure and ground state.", "r²SCAN puts Cu's and Ag's filled d levels too high, so such a compound's gap is typically 0.8 to 1.5 eV too narrow, and can close."], "values": {"r²SCAN_gap_without_the_coupling_eV": 2.57, "r²SCAN_gap_with_the_coupling_eV": 2.54, "valence_top_at": "near k = (0.04, 0.04, 1)", "conduction_bottom_at": "Γ", "valence_spin_splitting_meV": 3, "valence_spin_splitting_coefficient_α_eV_Å": "under 0.05", "conduction_spin_splitting_meV": 0, "conduction_spin_splitting_coefficient_α_eV_Å": "under 0.05"}, "structure": {"cell": {"a": 6.417, "c": 7.562}, "sites": [["Rb", "2a", 0, 0, 0], ["Rb", "2c", 0, 0.5, 0.25], ["Ag", "2b", 0, 0, 0.5], ["Nb", "2d", 0, 0.5, 0.75], ["O", "8g", 0.1402, 0.3075, 0.6104]], "relaxed_in": "r²SCAN", "starting_structure": "a calculated one from the Alexandria database"}, "ground_state": {"method": "r²SCAN", "program": "dft", "energy_above_hull_meV_per_atom": 56, "magnetic_order": "none"}, "notes_on_the_results": {"notes": ["Without the coupling, neither edge is a threefold level that lies clear of the other bands, so no split-off energy is given.", "Spins at the valence edge: the band's two branches lie 3.2 meV apart. The edge lies 0.058 Å⁻¹ from the zone-boundary point k = (0, 0, 1), where time reversal makes them meet, and under 1 meV higher than the band there. Near that point they have no splitting that is linear in k, or one with a coefficient under 0.05 eV Å. The fit gives about 0.028, which is too small to be resolved here.", "Spins at the conduction edge: the band's two branches lie within 1 meV of each other. Near Γ they have no splitting that is linear in k, or one with a coefficient under 0.05 eV Å. The fit gives about 0.010, which is too small to be resolved here."]}, "run_times": {"this_property": ["r²SCAN+SOC single point with band energies (8 atoms, 4×4×4 k-mesh, with a search for the band edges over many further k-points): 27 s on 16 vCPUs (Intel Xeon)."]}}